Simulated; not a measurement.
{"formula": "NH4Zn4(NH3)(PO4)3", "space_group": "P-1", "property": "relaxed structure and formation energy", "method": {"name": "r²SCAN", "program": "dft", "known_error": "On oxides and halides in our tests, it missed measured formation enthalpies by 0.07 eV per atom and volumes by 1% on average. Its competing phases and elements may have used any of our builds. Put on one zero, their energies agreed within 0.13 meV per atom in nine of ten, but about one magnetic run in fifty ended in another state."}, "notes": ["The hull is built from a list of measured and predicted phases of these elements, in the same method. Most of those were relaxed by a learned potential and then loosely by DFT, which in a few left the potential's cell as it was.", "The formation energy leaves out zero-point energy, which matters with so much hydrogen, and in our tests those of compounds rich in N–H bonds lay 0.06 to 0.19 eV per atom below their measured enthalpies.", "A label such as Zn1 counts that element's sites, in the structure's order.", "The gap in r²SCAN is typically 20 to 30% too narrow, by our tests."], "values": {"formation_energy_eV_per_atom": -1.624, "energy_above_hull_meV_per_atom": 0, "cohesive_energy_eV_per_atom": 4.34, "band_gap_eV": 4.47, "gap_is_direct": false, "least_direct_gap_eV": 4.53, "density_g_per_cm3": 3.11, "volume_Å3_per_atom": 11.07, "magnetic_order": "none", "dimensions_of_bonding": 3, "is_polar": false, "nearest_neighbours_Å": {"N–H": 1.02, "P–O": 1.52, "Zn–O": 1.9}, "neighbours": {"Zn1": "3 O (1 at 1.91, 1 at 1.93 and 1 at 2.00 Å) and 1 N at 1.96 Å [ZnO₃N tetrahedron, angles 103 to 122°]", "Zn2, Zn3 and Zn4": "4 O at 1.90 to 2.00 Å [ZnO₄ tetrahedron, angles 101 to 122°]", "P1, P2 and P3": "4 O at 1.52 to 1.58 Å", "O1, O5 and O10": "1 P at 1.57 to 1.58 Å and 2 Zn at 1.97 to 2.00 Å", "O2, O3, O4, O6, O7, O8, O9, O11 and O12": "1 P at 1.52 to 1.55 Å and 1 Zn at 1.90 to 1.95 Å (P–O–Zn 123 to 140°)", "N1": "4 H (2 at 1.02, 1 at 1.03 and 1 at 1.04 Å)", "N2": "3 H at 1.02 Å and 1 Zn at 1.96 Å", "H1, H3, H5 and H6": "1 N at 1.02 to 1.03 Å, facing 1 O at 2.07 to 2.24 Å (N–H···O 139 to 155°)", "H2 and H7": "1 N at 1.02 Å, facing 1 O at 2.26 to 2.40 Å (N–H···O 166 to 167°)", "H4": "1 N at 1.04 Å, facing 1 O at 1.78 Å (N–H···O 173°)"}, "shortest_distances_of_other_pairs_Å": {"Zn–Zn": 3.26}, "lowest_mixture_of_other_formulas": [{"formula": "NH4Zn(NH3)PO4", "space_group": "P2_1/c", "share_of_atoms": 0.536, "formation_energy_eV_per_atom": -1.161}, {"formula": "Zn3(PO4)2", "space_group": "C2/c", "share_of_atoms": 0.464, "formation_energy_eV_per_atom": -2.133, "structure_is_from": "the Materials Project"}], "energy_above_that_mixture_meV_per_atom": -11}, "structure": {"cell": {"a": 5.18, "b": 7.979, "c": 15.908, "alpha": 94.11, "beta": 92.96, "gamma": 108.45}, "sites": [["Zn", "2i", 0.091, 0.4248, 0.1147], ["Zn", "2i", 0.1771, 1.0048, 0.892], ["Zn", "2i", 0.2145, 0.8348, 0.5401], ["Zn", "2i", 0.3852, 0.3643, 0.3702], ["P", "2i", 0.1788, 0.7581, 0.7267], ["P", "2i", 0.2141, 0.7974, 0.0516], ["P", "2i", 0.3696, 0.2421, 0.5621], ["O", "2i", 0.0164, 0.736, 0.6381], ["O", "2i", 0.0128, 0.6298, 0.081], ["O", "2i", 0.0333, 0.5966, 0.7727], ["O", "2i", 0.0637, 0.2096, 0.549], ["O", "2i", 0.15, 0.7939, 0.9539], ["O", "2i", 0.1769, 0.9632, 0.0967], ["O", "2i", 0.1804, 0.9338, 0.7732], ["O", "2i", 0.431, 0.0726, 0.585], ["O", "2i", 0.4725, 0.7654, 0.7123], ["O", "2i", 0.4884, 0.7087, 0.5221], ["O", "2i", 0.5014, 0.3859, 0.6337], ["O", "2i", 0.5087, 0.797, 0.0672], ["N", "2i", 0.171, 0.8496, 0.2783], ["N", "2i", 0.4551, 0.4005, 0.1104], ["H", "2i", 0.023, 0.9089, 0.2841], ["H", "2i", 0.0862, 0.7145, 0.2698], ["H", "2i", 0.2713, 0.8971, 0.2269], ["H", "2i", 0.3087, 0.8835, 0.3315], ["H", "2i", 0.3963, 0.4856, 0.9003], ["H", "2i", 0.4542, 0.3058, 0.0638], ["H", "2i", 0.4887, 0.6394, 0.834]], "relaxed_in": "r²SCAN", "before_relaxation": {"source": "a calculated one from the Materials Project", "space_group": "P-1", "cell": {"a": 5.313, "b": 8.196, "c": 16.147, "alpha": 94.45, "beta": 92.22, "gamma": 108.47}, "sites": [["Zn", "2i", 0.0792, 0.4234, 0.1136], ["Zn", "2i", 0.1897, 0.998, 0.8933], ["Zn", "2i", 0.2134, 0.8349, 0.5438], ["Zn", "2i", 0.3865, 0.367, 0.3705], ["P", "2i", 0.1754, 0.7538, 0.7273], ["P", "2i", 0.2063, 0.7975, 0.0528], ["P", "2i", 0.3635, 0.2411, 0.5585], ["O", "2i", 0.0109, 0.7347, 0.6406], ["O", "2i", 0.0155, 0.6301, 0.0815], ["O", "2i", 0.0328, 0.593, 0.7722], ["O", "2i", 0.0636, 0.2152, 0.5456], ["O", "2i", 0.1511, 0.7905, 0.9551], ["O", "2i", 0.152, 0.9561, 0.0963], ["O", "2i", 0.182, 0.9259, 0.7749], ["O", "2i", 0.4139, 0.075, 0.5847], ["O", "2i", 0.462, 0.76, 0.7101], ["O", "2i", 0.493, 0.7168, 0.5254], ["O", "2i", 0.4936, 0.3854, 0.6283], ["O", "2i", 0.4998, 0.8068, 0.0682], ["N", "2i", 0.1645, 0.8365, 0.2813], ["N", "2i", 0.4444, 0.4069, 0.1095], ["H", "2i", 0.0312, 0.8497, 0.3239], ["H", "2i", 0.1183, 0.7067, 0.262], ["H", "2i", 0.1565, 0.9066, 0.2314], ["H", "2i", 0.352, 0.8813, 0.3131], ["H", "2i", 0.4176, 0.4781, 0.9009], ["H", "2i", 0.4485, 0.3156, 0.0628], ["H", "2i", 0.4993, 0.6303, 0.8353]]}}, "notes_on_the_results": {"notes": ["DFT reaches this structure both by itself and after a learned potential has taken the relaxation's first steps. No distortion of lower symmetry was looked for, except any that an order of spins or orbitals brings, so the crystal may be unstable against one.", "Through its 3 O and 1 N, Zn1 shares corners with 1 Zn (Zn–O–Zn 110°) and 3 P. Through its 4 O, Zn2 shares corners with 1 Zn (Zn–O–Zn 110°) and 4 P. Through their 4 O, Zn3 and Zn4 each share corners with 2 Zn (Zn–O–Zn 112 to 121°) and 4 P. Through its 4 O, each P shares corners with 5 Zn.", "The formation energy is relative to hcp Zn, black P (measured enthalpies usually start from red P or else from white P, which lies higher), O₂ molecules, N₂ molecules and H₂ molecules.", "No moments survive from a start with parallel spins.", "The band gap is indirect, from the zone-boundary point k = (0.5, 0, −0.5) to Γ. The least direct gap lies at Γ. Here k is in the reciprocal axes of the conventional cell."]}, "run_times": {"relaxation_and_ground_state": ["The learned potential PET-MAD, first guess at the structure, which DFT may not use (56 atoms): 29 s on 4 vCPUs (AMD EPYC).", "r²SCAN single point, 2 runs (56 atoms, spin-polarised): 3 s (20 k-points) and 3 s (18 k-points) on one H100 GPU.", "r²SCAN relaxation, 2 runs (56 atoms): 5 s (12 k-points, 10 steps) and 6 s (20 k-points, 11 steps) on one H100 GPU.", "r²SCAN relaxation (56 atoms, 16 k-points, 3 steps): 50 s on 4 vCPUs (Intel Xeon 6975P-C).", "r²SCAN relaxation (56 atoms, 80 k-points, 2 steps): 48 s on 16 vCPUs (AMD EPYC).", "r²SCAN single point with band energies (56 atoms, 20 k-points, bands at 66 k-points): 84 s on 16 vCPUs (Intel Xeon).", "r²SCAN single point with band energies (56 atoms, 20 k-points, bands at 14 k-points): 4 s on one H100 GPU.", "Together these used 40 vCPU-minutes and 22 s of an H100."]}}